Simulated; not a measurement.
{"material": "amorphous SiO₂/largely crystalline HfO₂ with an oxide layer of 50% Tm and 50% Zr", "family": "dipole layers between amorphous silica and largely crystalline hafnia", "design": {"dopant": "Tm", "codopant": "Zr", "share": 50}, "added_cations_1e14_per_cm2": {"Tm": 3.63, "Zr": 3.63}, "method": "Learned potentials made this structure. NEP89 quenched the two films, and PET-MAD relaxed them, and then, with every mass set to 25 u, melted the middle of the stack at 5000 K, held it at 3200 K for 4.5 ps, cooled it to 1400 K in 9 ps and then to 100 K, and relaxed it. r²SCAN in our DFT code at 500 eV (PAW, Γ point, dipole correction) then relaxed it for up to 12 steps, towards 0.12 eV/Å. Atoms tagged 0 stayed where the potentials put them, and those tagged 2 moved as one body. The undoped stacks' and crystalline oxides' values were calculated beforehand in our DFT code, with the same PAW files. A threshold shift is the vacuum step of a blank, which is the same stack with a layer of HfO₂, less this stack's. The learned potential is poor for open 4f shells, so it melted Lu in place of Tm, and only the DFT relaxation tells the two apart. There Tm is trivalent, with its 4f electrons held in the core, so their levels are left out of the gap.", "check_against_measurements": "This method missed its check: for six elements, differences between mean shifts were 0.32 V off, where 0.25 was allowed and predicting no change gives 0.44. That supports a large change's direction, and not its size. The other quantities are unchecked. No measured shift was compared for Tm. No measured shift was compared for Zr.", "limits": "There is no silicon channel, gate metal or fixed charge, and the layer was put at the interface by hand. The potentials have no explicit long-range electrostatics. PET-MAD's energies favour large dipoles more than r²SCAN's do, so it probably exaggerates differences between layers. The slab's free faces can set its gap. The melt's height is fixed by an assumed volume for each oxide, which the added thickness mostly repeats.", "note": "This is one small glass. Its step scatters from glass to glass by 0.6 to 1.2 V, depending on the layer, so only the mean of many is a prediction. A state's shares are as our DFT code divides it among the atoms, and another division would give other shares.", "caution": "Some of these results are doubtful; see the notes after them.", "zero_of_the_shifts": "The blank only adds HfO₂ to HfO₂, which should shift nothing, yet its vacuum step lies 0.26 ± 0.05 V from that of the stack with no layer, for an unknown cause. So the zero of these shifts is unsure by about that much, and those from the blank were mostly more negative than the measured ones. This layer's mean shift is negative from the blank and positive from the stack with no layer, so the calculation doesn't show which way it moves a threshold.", "threshold_shift_of_all_cells_V": {"mean": -0.135, "standard_error": 0.071, "cells": 128, "mean_from_the_stack_with_no_layer": 0.13}, "r2SCAN": {"vacuum_step_hafnia_less_silica_eV": -0.454, "slab_gap_eV": 4.36, "highest_filled_state_shares": {"Si": 0.0, "O": 0.95, "Hf": 0.04, "Zr": 0.0, "Tm": 0.01}, "lowest_empty_state_shares": {"Si": 0.0, "O": 0.39, "Hf": 0.31, "Zr": 0.28, "Tm": 0.02}, "threshold_shift_V": -1.162, "largest_force_left_eV_per_angstrom": 0.107, "dopants": {"Tm": {"effective_coordination_number": 5.2, "oxygen_bond_angstrom": 2.204, "share_of_its_oxygens_on_Si": 0.28, "share_of_its_oxygens_on_Hf": 0.61}, "Zr": {"effective_coordination_number": 5.39, "oxygen_bond_angstrom": 2.094, "share_of_its_oxygens_on_Si": 0.16, "share_of_its_oxygens_on_Hf": 0.68}}, "Si_O_Si_bridges": 45, "oxygens_on_one_Si": 6, "O_O_bonds": 0}, "structure_from_the_learned_potentials": {"cell_angstrom": [10.5, 10.5, 29.0], "elements": "Si O Si O O O O O O Si O O O O Si Si O Si O Si O O O O Si O Si Si O O Si O O Si Si Si O O O Si O Si O O O Si Si Si Si O O O O O O O O O O O Si Si O O Si O O Si O O O O Hf O O O O O O O O O O O Hf Hf Hf O Hf O O O O O Hf Hf O O Hf O Hf O O O Hf O O O O Hf Hf O O Hf O O O O Hf Hf O O Hf Hf O O Hf O O Hf O O O Hf Hf O O O Hf O Hf O Hf O Zr O O Zr Tm Tm Zr O O O O Tm Tm Zr O O O O O O O O", "tags": "1110101011001010111000011000011000001001101011011110011011100010000111001111212221121112122211122121222212112221222121112112111221111221122122221111111111111111111111", "positions_angstrom": [[5.77, 0.242, 13.077], [0.116, 0.804, 10.368], [2.579, 8.648, 11.534], [9.895, 1.526, 6.138], [5.808, 3.753, 12.343], [2.95, 8.216, 5.416], [4.754, 10.252, 14.244], [3.954, 6.67, 8.841], [8.382, 3.117, 12.987], [0.461, 0.418, 11.938], [7.539, 0.433, 5.369], [5.524, 9.154, 5.341], [1.793, 10.004, 11.915], [8.316, 4.594, 7.781], [6.823, 9.004, 10.756], [4.426, 3.384, 8.664], [3.188, 3.278, 12.552], [7.236, 4.522, 8.986], [1.686, 2.786, 10.466], [0.412, 2.685, 6.681], [1.203, 8.597, 7.327], [1.874, 0.763, 8.305], [1.94, 2.366, 6.264], [7.362, 5.995, 9.668], [8.202, 6.394, 10.989], [10.326, 4.081, 6.116], [7.068, 9.426, 5.811], [8.041, 10.284, 8.411], [0.317, 2.795, 8.31], [5.695, 8.36, 9.818], [1.593, 3.112, 12.068], [9.375, 7.399, 7.361], [2.1, 6.208, 6.91], [9.219, 7.242, 5.744], [4.06, 9.236, 6.07], [2.875, 1.327, 7.115], [0.85, 1.81, 12.72], [3.12, 4.274, 8.335], [8.546, 5.795, 5.419], [7.384, 3.831, 11.95], [6.196, 9.583, 12.082], [1.636, 7.568, 6.137], [7.934, 7.939, 11.23], [5.764, 4.244, 8.31], [7.534, 3.56, 10.315], [4.594, 2.835, 11.814], [8.265, 1.59, 6.246], [4.282, 8.23, 9.073], [0.595, 6.84, 10.447], [4.474, 2.971, 10.22], [7.598, 10.17, 9.937], [0.289, 7.352, 5.211], [3.415, 0.221, 6.072], [9.791, 6.05, 10.966], [3.102, 8.83, 10.007], [9.588, 9.929, 8.075], [7.742, 5.434, 12.228], [4.987, 1.329, 12.18], [9.846, 10.254, 12.902], [7.849, 1.303, 7.825], [10.303, 8.498, 8.125], [2.657, 5.803, 8.385], [1.466, 5.912, 9.473], [7.112, 9.356, 7.443], [8.732, 4.411, 6.238], [4.313, 8.902, 7.622], [8.168, 8.371, 5.21], [1.002, 1.753, 9.36], [3.769, 8.315, 12.525], [0.023, 8.129, 9.662], [4.19, 2.051, 7.761], [7.878, 3.098, 5.745], [3.725, 9.736, 18.291], [2.058, 3.713, 16.341], [0.822, 6.14, 20.092], [4.324, 8.178, 19.394], [0.681, 4.247, 23.789], [3.872, 2.899, 19.353], [4.183, 4.248, 23.79], [0.682, 9.496, 23.79], [9.434, 1.838, 21.78], [4.002, 0.484, 20.084], [2.117, 0.51, 18.026], [7.683, 9.495, 23.789], [7.816, 9.876, 18.612], [4.984, 6.287, 16.422], [6.016, 6.918, 19.666], [4.184, 9.496, 23.79], [2.711, 6.814, 19.405], [5.934, 9.813, 21.97], [5.931, 1.84, 21.78], [9.434, 9.813, 21.969], [9.643, 8.703, 18.875], [10.369, 0.12, 15.572], [10.429, 8.902, 14.478], [2.432, 8.346, 23.36], [4.18, 7.056, 23.727], [8.927, 3.384, 18.211], [9.434, 3.096, 23.362], [9.842, 5.852, 17.899], [4.183, 5.681, 22.26], [7.685, 4.247, 23.79], [7.685, 7.054, 23.73], [4.184, 1.806, 23.737], [9.474, 6.814, 19.558], [2.433, 4.565, 21.971], [4.301, 5.794, 20.204], [3.469, 5.895, 17.742], [9.434, 4.56, 21.967], [5.933, 3.096, 23.363], [9.434, 8.345, 23.361], [7.681, 1.0, 20.019], [0.683, 7.054, 23.734], [4.184, 0.434, 22.264], [2.427, 7.092, 21.776], [5.442, 4.414, 16.158], [0.684, 1.805, 23.736], [9.485, 0.602, 18.127], [0.147, 4.221, 17.07], [0.368, 9.683, 17.531], [2.435, 1.843, 21.782], [3.579, 6.398, 14.9], [9.578, 2.001, 19.549], [2.433, 3.098, 23.364], [0.578, 0.726, 20.222], [4.324, 9.085, 16.514], [2.242, 1.761, 19.645], [5.934, 4.564, 21.972], [5.934, 7.089, 21.778], [5.658, 1.782, 19.616], [7.739, 5.836, 20.136], [1.843, 8.641, 14.642], [6.225, 3.196, 18.399], [7.684, 0.431, 22.262], [0.683, 5.683, 22.26], [1.982, 8.476, 18.329], [7.254, 8.467, 19.808], [7.683, 1.804, 23.732], [0.685, 0.433, 22.263], [9.492, 3.338, 15.614], [7.685, 5.68, 22.26], [9.436, 7.089, 21.778], [5.933, 8.346, 23.36], [2.434, 9.817, 21.973], [3.796, 8.399, 14.53], [7.366, 1.811, 16.155], [7.921, 5.397, 15.675], [7.436, 3.667, 16.827], [2.177, 4.864, 14.581], [8.953, 1.503, 14.575], [7.892, 7.438, 15.868], [5.847, 0.164, 18.32], [5.997, 7.542, 15.109], [0.432, 5.513, 15.376], [9.926, 8.304, 16.347], [3.946, 3.412, 17.306], [9.34, 5.067, 14.061], [5.872, 0.311, 16.022], [7.424, 9.392, 16.686], [6.522, 6.718, 17.684], [1.488, 7.412, 11.662], [4.482, 1.515, 16.58], [7.003, 0.654, 14.018], [9.01, 7.404, 14.135], [0.919, 4.373, 12.811], [0.838, 3.04, 18.906]]}, "structure_after_r2SCAN": {"cell_angstrom": [10.5, 10.5, 29.0], "elements": "Si O Si O O O O O O Si O O O O Si Si O Si O Si O O O O Si O Si Si O O Si O O Si Si Si O O O Si O Si O O O Si Si Si Si O O O O O O O O O O O Si Si O O Si O O Si O O O O Hf O O O O O O O O O O O Hf Hf Hf O Hf O O O O O Hf Hf O O Hf O Hf O O O Hf O O O O Hf Hf O O Hf O O O O Hf Hf O O Hf Hf O O Hf O O Hf O O O Hf Hf O O O Hf O Hf O Hf O Zr O O Zr Tm Tm Zr O O O O Tm Tm Zr O O O O O O O O", "tags": "1110101011001010111000011000011000001001101011011110011011100010000111001111212221121112122211122121222212112221222121112112111221111221122122221111111111111111111111", "positions_angstrom": [[5.794, 0.209, 12.978], [0.08, 0.804, 10.323], [2.579, 8.648, 11.475], [9.895, 1.526, 6.138], [5.86, 3.593, 12.373], [2.95, 8.216, 5.416], [4.79, 10.249, 14.158], [3.954, 6.67, 8.841], [8.494, 3.083, 12.868], [0.445, 0.393, 11.874], [7.539, 0.433, 5.369], [5.524, 9.154, 5.341], [1.791, 10.006, 11.847], [8.316, 4.594, 7.781], [6.849, 8.969, 10.733], [4.426, 3.384, 8.664], [3.226, 3.156, 12.55], [7.232, 4.507, 8.976], [1.739, 2.721, 10.435], [0.412, 2.685, 6.681], [1.203, 8.597, 7.327], [1.874, 0.763, 8.305], [1.94, 2.366, 6.264], [7.361, 5.975, 9.65], [8.202, 6.354, 10.974], [10.326, 4.081, 6.116], [7.068, 9.426, 5.811], [8.041, 10.284, 8.411], [0.317, 2.795, 8.31], [5.69, 8.36, 9.808], [1.634, 3.043, 12.029], [9.375, 7.399, 7.361], [2.1, 6.208, 6.91], [9.219, 7.242, 5.744], [4.06, 9.236, 6.07], [2.875, 1.327, 7.115], [0.84, 1.772, 12.68], [3.12, 4.274, 8.335], [8.546, 5.795, 5.419], [7.412, 3.771, 11.912], [6.272, 9.475, 12.106], [1.636, 7.568, 6.137], [7.985, 7.912, 11.151], [5.764, 4.244, 8.31], [7.526, 3.522, 10.276], [4.627, 2.74, 11.784], [8.265, 1.59, 6.246], [4.279, 8.227, 9.068], [0.584, 6.818, 10.443], [4.485, 3.009, 10.216], [7.59, 10.171, 9.932], [0.289, 7.352, 5.211], [3.415, 0.221, 6.072], [9.795, 6.004, 10.973], [3.058, 8.832, 9.935], [9.588, 9.929, 8.075], [7.702, 5.388, 12.187], [4.982, 1.194, 11.985], [9.823, 10.214, 12.801], [7.849, 1.303, 7.825], [10.303, 8.498, 8.125], [2.657, 5.803, 8.385], [1.459, 5.901, 9.463], [7.112, 9.356, 7.443], [8.732, 4.411, 6.238], [4.313, 8.902, 7.622], [8.168, 8.371, 5.21], [0.997, 1.738, 9.341], [3.825, 8.328, 12.389], [0.008, 8.104, 9.654], [4.19, 2.051, 7.761], [7.878, 3.098, 5.745], [3.805, 9.646, 18.112], [2.146, 3.641, 16.22], [0.882, 6.066, 19.86], [4.401, 8.102, 19.227], [0.746, 4.158, 23.575], [3.95, 2.818, 19.216], [4.248, 4.158, 23.575], [0.747, 9.407, 23.576], [9.499, 1.748, 21.566], [4.073, 0.396, 19.869], [2.195, 0.424, 17.828], [7.747, 9.406, 23.575], [7.918, 9.791, 18.43], [5.107, 6.22, 16.202], [6.088, 6.824, 19.465], [4.249, 9.406, 23.575], [2.785, 6.737, 19.206], [5.998, 9.724, 21.756], [5.996, 1.75, 21.566], [9.499, 9.723, 21.755], [9.745, 8.64, 18.681], [10.474, 0.054, 15.414], [10.511, 8.832, 14.332], [2.497, 8.256, 23.146], [4.244, 6.966, 23.513], [9.004, 3.319, 18.048], [9.498, 3.007, 23.148], [9.832, 5.801, 17.691], [4.248, 5.591, 22.045], [7.75, 4.157, 23.576], [7.75, 6.965, 23.516], [4.249, 1.716, 23.522], [9.515, 6.757, 19.36], [2.497, 4.475, 21.757], [4.367, 5.701, 19.989], [3.591, 5.826, 17.529], [9.499, 4.471, 21.753], [5.998, 3.006, 23.149], [9.499, 8.255, 23.147], [7.76, 0.906, 19.824], [0.748, 6.965, 23.52], [4.249, 0.344, 22.05], [2.492, 7.002, 21.562], [5.523, 4.337, 15.947], [0.749, 1.716, 23.521], [9.559, 0.538, 17.927], [0.224, 4.163, 16.93], [0.468, 9.633, 17.36], [2.5, 1.754, 21.567], [3.685, 6.367, 14.713], [9.648, 1.918, 19.359], [2.498, 3.008, 23.15], [0.651, 0.635, 20.009], [4.442, 8.968, 16.358], [2.308, 1.675, 19.442], [5.999, 4.474, 21.757], [5.999, 6.999, 21.564], [5.731, 1.691, 19.415], [7.796, 5.731, 19.931], [1.926, 8.594, 14.479], [6.281, 3.142, 18.227], [7.749, 0.341, 22.048], [0.747, 5.593, 22.046], [2.078, 8.393, 18.127], [7.378, 8.34, 19.592], [7.748, 1.715, 23.518], [0.749, 0.344, 22.049], [9.597, 3.28, 15.463], [7.75, 5.59, 22.046], [9.501, 6.999, 21.564], [5.998, 8.256, 23.145], [2.499, 9.727, 21.758], [3.872, 8.369, 14.402], [7.47, 1.751, 16.044], [7.994, 5.322, 15.486], [7.52, 3.62, 16.675], [2.296, 4.806, 14.473], [9.03, 1.449, 14.458], [7.999, 7.358, 15.707], [5.951, 0.056, 18.147], [6.13, 7.472, 14.908], [0.541, 5.453, 15.254], [10.033, 8.232, 16.167], [4.053, 3.385, 17.183], [9.458, 5.011, 13.91], [5.972, 0.272, 15.896], [7.524, 9.327, 16.49], [6.614, 6.636, 17.487], [1.486, 7.414, 11.64], [4.568, 1.436, 16.516], [7.01, 0.739, 13.868], [9.126, 7.314, 13.965], [0.983, 4.34, 12.706], [0.912, 2.966, 18.725]]}, "notes_on_the_results": {"known_limit": "Where our DFT code holds a lanthanide's 4f shell in the core, it uses pslibrary's PAW files with an added f projector. That projector was set by agreement with VASP, so a repeat in VASP isn't wholly independent. "}, "run_times": ["melt and quench of 2 cells with the learned potential PET-MAD, 64 runs (166 atoms): 2,627 to 6,850 s each on 4 vCPUs (AMD EPYC, Intel Xeon).", "r²SCAN relaxation in our DFT code, 128 runs (166 atoms): 137 to 1,995 s each on 16 vCPUs (AMD EPYC, Intel Xeon).", "HSE06 single point in our DFT code, 4 runs (166 atoms): 693 to 1,357 s each on 16 vCPUs (AMD EPYC, Intel Xeon)."]}